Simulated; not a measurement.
{"formula": "KBH4", "space_group": "P4_2/nmc", "property": "point defect", "of": {"defect": "interstitial Li"}, "method": {"name": "r²SCAN supercell at one k-point, searched from several starting structures in PBEsol, corrected for its size, and set against HSE06's band edges", "program": "VASP 6.6.1, with our DFT code for the band edges and the permittivity, and pydefect 0.10.1 for the correction"}, "notes": ["Charges from +1 to −1 were calculated, in a supercell of 96 atoms whose images lie 11.4 Å apart. There, at one mean-value k-point, away from Γ, VASP relaxed six defect structures with PBEsol, and then, with r²SCAN, the best at each charge that the defect held. A relaxation stops, often at its first step in the second functional, once it is predicted to gain under 4 meV more in the first or 8 meV in the second, and that gain is counted. One that runs out of steps may have up to 50 meV left. The size correction (after Kumagai and Oba) uses a static permittivity of 4.2 to 4.6 by axis.", "Only its likeliest places were calculated, so a lower one may have been missed. Only the nearest neighbours are listed, so longer bonds may be left out. HSE06 often makes so wide a gap too narrow, by a few tenths of an eV or, in the widest, by over 2 eV, so levels may lie further from one edge or both than is given, and one just inside the true gap may be missed. The edges' error also passes into the formation energies of charged states, and of those with a shallow or localised carrier.", "The remaining notes are on the crystal's structure and ground state.", "The gap in r²SCAN is typically 20 to 30% too narrow, by our tests."], "caution": "Some of these results are doubtful; see the notes after them.", "structure": {"origin_choice": 2, "cell": {"a": 4.676, "c": 6.555}, "sites": [["K", "2a", 0.75, 0.25, 0.75], ["B", "2b", 0.75, 0.25, 0.25], ["H", "8g", 0.25, 0.5362, 0.6423]], "relaxed_in": "r²SCAN", "starting_structure": "a measured one, of the deuterated compound, from the Crystallography Open Database"}, "values": {"host_band_gap_eV": 7.4, "stable_charges": [1, 0], "further_charges_may_be_stable": true, "transition_levels": [{"charges": "+1/0", "above_valence_band_eV": null, "below_conduction_band_eV": null}], "formation_energy_with_fermi_level_at_valence_band_top_eV": {"+1": -4.05, "0": null}, "formation_energy_with_fermi_level_in_mid_gap_eV": -0.35, "growth_for_these_energies": {"chemical_potentials_from_elements_at_0_K_eV": {"Li": -0.33}, "in_equilibrium_with": ["elemental K", "solid LiH from the Materials Project", "solid KB₃H from our own calculations"]}}, "ground_state": {"method": "r²SCAN", "program": "our DFT code", "energy_above_hull_meV_per_atom": 0, "magnetic_order": "none"}, "notes_on_the_results": {"notes": ["Aligned by the mean electrostatic potential, HSE06's valence-band top lies 0.56 eV below r²SCAN's, and its conduction-band bottom 0.30 eV above r²SCAN's, whose gap is 6.54 eV with the supercell's settings. Unless it is said below, a deep level stays put while those edges move, so its depth changes by that edge's shift.", "The level (+1/0) isn't settled: at a charge of 0, no state was found that holds its electron, but with a calculated band mass of 0.61 free-electron masses that would be bound too tightly for a hydrogen-like model. It isn't known whether the defect can turn negative.", "At a charge of +1, it has 8 H at 1.90 to 2.22 Å and 2 B at 2.25 Å.", "By these energies the crystal can't form from H₂ at 1000 K and 1 bar (−0.71 eV for H), so the growth that needs the least of that gas is taken, whether or not it is the best. From its element at 0 K, whatever else that would form, it costs 0.33 eV less.", "These further numbers aren't settled. With a calculated band mass of 0.61 free-electron masses, a hydrogen-like model would bind the electron at a charge of 0 by roughly 0.42 eV, though it doesn't hold for so tight an orbit.", "These numbers aren't settled, and are only for information. With the Fermi level at the valence-band top, the formation energy came out at 3.10 eV or less at a charge of 0. A bound isn't a run's energy, but that of the next charge with a weakly bound carrier added.", "With the Fermi level less than 4.05 eV above the valence-band top its energy is below zero, so it would form until it had pushed the Fermi level back."], "on_the_method": {"known_error": "This sort of defect wasn't checked systematically, but donors' levels deeper than 0.1 eV were 0.4 eV from measured ones on average, and anion vacancies' 0.6 eV; formation energies were 0.5 eV off for Schottky and Frenkel pairs, nearly all in halides, and a like calculation of neutral oxygen vacancies was 0.8 eV off."}}, "run_times": {"this_property": ["Our DFT code, r²SCAN single point (12 atoms, 64 k-points): 6 s on 4 vCPUs (AMD EPYC).", "Our DFT code, HSE06 single point with band energies (12 atoms, 32 k-points, bands at 2 k-points): 12 s on 16 vCPUs (AMD EPYC).", "Our DFT code, r²SCAN single point with band energies (12 atoms, 180 k-points, bands at 4 k-points): 8 s on 4 vCPUs (AMD EPYC).", "Our DFT code, r²SCAN DFPT Γ-point phonons, permittivity and Born charges with their ground state (12 atoms, 64 k-points, further k-points of its own for the field's response): 12 s on 16 vCPUs (AMD EPYC).", "pydefect, finite-size charge corrections, 6 runs: 2 s each on 4 vCPUs (Intel Xeon), summing to 12 s.", "Its runs, timed or not, include those on the perfect crystal, and any on an element, but not those behind its hull of competing phases."]}}